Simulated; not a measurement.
{"formula": "K6Po2O", "space_group": "P-3m1", "property": "spin–orbit splittings at the band edges", "method": {"name": "r²SCAN with spin–orbit coupling", "program": "dft", "known_error": "In our tests on 11 semiconductors with no atom heavier than tellurium, r²SCAN's split-off energies were typically 5% under the measured ones (in Carrier and Wei, arXiv:cond-mat/0403409), while its gaps are usually too narrow, and its spin splittings have had only one test against measurement (Sakano et al., arXiv:1205.3005)."}, "notes": ["The bands, and so the gap, were made self-consistent with spin–orbit coupling, with no atom moved.", "The crystal has an inversion, which with time reversal keeps every level twofold, so no band's spins are split.", "The remaining notes are on the crystal's structure and ground state.", "Nearly all the compounds of Po from which the hull is built are copies of like elements' compounds, so a missing competing phase is likelier than usual.", "Without spin–orbit coupling, the gap in r²SCAN+rVV10 of a compound of Pb, Bi or Po can be far wider than the real one, as it is in PbTe and Bi₂Te₃.", "With spin–orbit coupling a gap in r²SCAN+rVV10 is usually too narrow, so it needn't be nearer the real one than the gap without."], "caution": "Some of these results are doubtful; see the notes after them.", "values": {"r²SCAN_gap_without_the_coupling_eV": 1.68, "r²SCAN_gap_with_the_coupling_eV": 1.32, "valence_top_at": "Γ", "conduction_bottom_at": "Γ", "valence_spin_splitting_meV": 0, "valence_spin_splitting_coefficient_α_eV_Å": 0, "conduction_spin_splitting_meV": 0, "conduction_spin_splitting_coefficient_α_eV_Å": 0}, "structure": {"cell": {"a": 7.6, "c": 6.025}, "sites": [["K", "6i", 0.1686, 0.8314, 0.2208], ["Po", "2d", "1/3", "2/3", 0.729], ["O", "1a", 0, 0, 0]], "relaxed_in": "r²SCAN+rVV10", "starting_structure": "a guess, made by putting other elements into another crystal's structure, with its cell estimated from like compounds, by learned potentials and a fit to DFT's volumes"}, "ground_state": {"method": "r²SCAN+rVV10", "program": "dft", "energy_above_hull_meV_per_atom": 0, "magnetic_order": "none"}, "notes_on_the_results": {"notes": ["Without the coupling, the valence edge at Γ has three levels within 278 meV. With it, the second pair of levels there lies 61 meV lower than the first, and the third 669 meV lower. The closest fit to one threefold level has a split-off energy of 585 meV. That doesn't count as a value, since without the coupling another level lies only 167 meV beyond them, and may be among those pairs.", "Without the coupling, the conduction edge isn't a threefold level that lies clear of the other bands, so it gets no split-off energy."]}, "run_times": {"this_property": ["r²SCAN single point, 2 runs (9 atoms): 14 s (36 k-points) and 25 s (150 k-points) on 4 vCPUs (Intel Xeon).", "r²SCAN single point with band energies, 2 runs (9 atoms, 36 k-points): 9 s (bands at 3 k-points) and 29 s (bands at 39 k-points) on 4 vCPUs (Intel Xeon).", "r²SCAN+SOC single point with band energies (9 atoms, 36 k-points, with a search for the band edges over many further k-points): 75 s on 16 vCPUs (Intel Xeon).", "Together these used 25 vCPU-minutes."]}}